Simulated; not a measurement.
{"formula": "CuInCr4S8", "space_group": "F-43m", "property": "surface energy and band edges", "of": {"face": "(1 0 0)", "terminations": ["Cu, with 2 S at 1.11 Å beneath it as cut", "2 S, with Cr2S2 at 0.21 Å beneath it as cut"]}, "method": {"name": "r²SCAN on a slab", "program": "dft"}, "notes": ["The cut breaks 7.9 Cr–S (2.44 Å) and 3.9 Cu–S (2.31 Å) bonds per nm², for the two new faces together.", "The slab's two sides differ, so its energy and stress are their means, and any pair of numbers is in the order of the terminations.", "The slab is bare and stoichiometric. A learned potential (PET-OMat) chose its cut.", "The remaining notes are on the crystal's structure and ground state.", "r²SCAN can choose the wrong magnetic order, or give one to a crystal that really has none."], "caution": "Some of these results are doubtful; see the notes after them.", "values": {"mean_surface_energy_J_per_m2": null, "ionisation_energy_eV": null, "electron_affinity_eV": null}, "structure": {"cell": {"a": 10.073}, "sites": [["Cu", "4a", 0, 0, 0], ["In", "4c", 0.25, 0.25, 0.25], ["Cr", "16e", 0.6304, 0.6304, 0.6304], ["S", "16e", 0.3897, 0.3897, 0.3897], ["S", "16e", 0.8676, 0.8676, 0.8676]], "relaxed_in": "r²SCAN", "starting_structure": "a calculated one from the Materials Cloud three-dimensional crystals database, as copied in the data set Massive Atomic Diversity", "slab": {"atoms": 84, "thickness_A": 30.1, "surface_cell": {"a": 7.13, "b": 7.13, "gamma": 90.0}}}, "ground_state": {"method": "r²SCAN", "program": "dft", "energy_above_hull_meV_per_atom": 0, "magnetic_order": "antiferromagnetic"}, "notes_on_the_results": {"notes": ["As cut, the slab has an electric field inside, from a polar cut or from charge that passes between its sides, and it wasn't relaxed. Another termination of this face needn't have one. Such a field tilts a slab's levels, and makes its energy depend on its thickness. So its figures are unreliable, and none is given as a value.", "The remaining notes are on the crystal's structure and ground state.", "In its magnetic order, a distortion strains the crystal by up to 0.3% and shifts atoms by up to 0.01 Å, which is averaged out in the structure that is given.", "Without a U, the gap in r²SCAN of a compound with moments on an open d shell can be several times too narrow."], "on_the_method": {"known_error": "None applies, since it gives no value."}}, "run_times": {"this_property": ["The learned potential PET-OMat, first guess at the structure, which DFT may not use (28 atoms): 8 s on 4 vCPUs (Intel Xeon).", "The learned potential PET-OMat, screening and relaxations of candidate slabs, 7 runs: from 12 s (at most 96 atoms) to 2.7 min (at most 200 atoms, 2 faces) on 16 vCPUs (Intel Xeon), summing to 11 min.", "r²SCAN single point, 20 runs (spin-polarised): from 24 s (28 atoms, 60 k-points) to 9.0 min (168 atoms, 6 k-points, cell with vacuum) on 16 vCPUs (AMD EPYC), summing to 61 min.", "r²SCAN single point, 4 runs (28 atoms, spin-polarised): from 23 s (3×3×3 k-mesh) to 42 s (32 k-points) on 4 vCPUs (AMD EPYC), summing to 2.3 min.", "r²SCAN single point, 4 runs (spin-polarised, cell with vacuum): from 17 min (168 atoms, 20 k-points) to 56 min (140 atoms, 30 k-points) on 32 vCPUs (Intel Xeon), summing to 2.2 h.", "r²SCAN relaxation in a fixed cell, 4 runs (spin-polarised, cell with vacuum, 5 steps): from 73 s (56 atoms, 6 k-points) to 5.1 min (168 atoms, 4 k-points) on 16 vCPUs (AMD EPYC), summing to 13 min.", "r²SCAN single point with band energies, 2 runs (bands at 14 k-points, spin-polarised, cell with vacuum): 4.9 min (84 atoms, 12 k-points) and 18 min (168 atoms, 6 k-points) on 16 vCPUs (AMD EPYC).", "r²SCAN single point with band energies (28 atoms, 18 k-points, bands at 1 k-point, spin-polarised): 23 s on 4 vCPUs (AMD EPYC).", "HSE06 single point with band energies (28 atoms, 18 k-points, bands at 1 k-point, spin-polarised): 73 s on 16 vCPUs (AMD EPYC).", "HSE06 single point (56 atoms, 6 k-points, spin-polarised, cell with vacuum): 63 min on 32 vCPUs (AMD EPYC).", "HSE06 single point, out of memory (112 atoms, 4 k-points, spin-polarised, cell with vacuum): 26 s on 16 vCPUs (AMD EPYC).", "Together these used 133 vCPU-hours.", "These runs were for 7 cuts of its faces together."]}}